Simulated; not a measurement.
{"formula": "Cd3BeTe4", "space_group": "I-42m", "property": "band gap", "method": {"name": "HSE06, without phonons or spin–orbit coupling, but for the values that name the coupling", "program": "dft", "known_error": "In our tests on 150 semiconductors to which it gave 1 to 4 eV, HSE06 missed the measured gap by 0.3 eV on average, and was up to about 1 eV too narrow in ionic ones."}, "notes": ["The change that spin–orbit coupling makes to the gap is from HSE06 made self-consistent with it.", "In our tests on 16 gaps under 4 eV, HSE06 with the coupling was 0.2 eV narrower than measured on average, and it can be 1 eV narrower in an ionic crystal."], "values": {"band_gap_eV": 2.07, "gap_type": "direct", "valence_top_at": "Γ", "conduction_bottom_at": "Γ", "least_direct_gap_eV": 2.07, "band_gap_with_spin_orbit_eV": 1.77, "least_direct_gap_with_spin_orbit_eV": 1.77}, "structure": {"cell": {"a": 6.305, "c": 12.497}, "sites": [["Cd", "2a", 0, 0, 0], ["Cd", "4d", 0, 0.5, 0.25], ["Be", "2b", 0, 0, 0.5], ["Te", "8i", 0.2247, 0.2247, 0.3856]], "relaxed_in": "r²SCAN+rVV10", "starting_structure": "a calculated one from the Alexandria database"}, "ground_state": {"method": "r²SCAN+rVV10", "program": "dft", "energy_above_hull_meV_per_atom": 15, "band_gap_eV": 1.68, "band_gap_with_spin_orbit_eV": 1.41, "magnetic_order": "none"}, "run_times": {"this_property": ["HSE06 single point with band energies (8 atoms, 75 k-points, bands at 2 k-points): 52 s on 16 vCPUs (AMD EPYC).", "HSE06 single point (8 atoms, 16 k-points): 13 s on 16 vCPUs (AMD EPYC).", "HSE06+SOC single point (8 atoms, 16 k-points): 65 s on 16 vCPUs (Intel Xeon).", "Together these used 35 vCPU-minutes."]}}